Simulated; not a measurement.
{"formula": "Zn3BeSe4", "space_group": "I-42m", "property": "quasiparticle band gap", "method": {"name": "G₀W₀ from r²SCAN, without phonons or spin–orbit coupling, but for the values that name the coupling", "program": "dft", "known_error": "In our tests on 44 semiconductors without heavy atoms, none an oxide, G₀W₀ from r²SCAN missed the measured band gap by 0.15 eV on average, and was more often too wide."}, "notes": ["For the gap with spin–orbit coupling, each band edge is moved as the coupling moves it in r²SCAN.", "Excitons absorb light below this gap: by some tens of meV in a covalent semiconductor, by up to several tenths of an eV in an oxide, and by 1 to 4 eV where molecular ions or separate groups, such as NO₂⁻ or VO₄³⁻, hold them.", "The DFT code gives the quasiparticle levels, and our own scripts extrapolate them in plane waves and k-points and interpolate them onto a denser mesh of k-points."], "structure": {"cell": {"a": 5.542, "c": 11.049}, "sites": [["Zn", "2a", 0, 0, 0], ["Zn", "4d", 0, 0.5, 0.25], ["Be", "2b", 0, 0, 0.5], ["Se", "8i", 0.2342, 0.2342, 0.3815]], "relaxed_in": "r²SCAN", "starting_structure": "a calculated one from the Alexandria database"}, "values": {"band_gap_eV": 3.39, "gap_type": "direct", "valence_top_at": "Γ", "conduction_bottom_at": "Γ", "least_direct_gap_eV": 3.39, "numerical_error_eV": 0.07, "quasiparticle_weight_at_valence_top": 0.79, "quasiparticle_weight_at_conduction_bottom": 0.81, "gap_between_the_same_states_in_r²SCAN_eV": 2.47, "gap_between_the_same_states_with_bare_exchange_eV": 9.2, "band_gap_with_spin_orbit_eV": 3.27, "least_direct_gap_with_spin_orbit_eV": 3.27}, "ground_state": {"method": "r²SCAN", "program": "dft", "energy_above_hull_meV_per_atom": 10, "band_gap_eV": 2.47, "magnetic_order": "none"}, "notes_on_the_results": {"notes": ["On 32 k-points, with the screening and the empty bands cut off at 100 eV, G₀W₀'s gap is an unconverged 3.34 eV. Extrapolating the mesh, from 16 and 32 points, changes that by +0.06 eV. Extrapolating the basis, by runs with harder PAW files and cutoffs of up to 260 eV on a coarser mesh, and by a remainder that is fitted to higher cutoffs in small cells, changes it by −0.01 eV. The numerical error is about ±0.07 eV, mostly from the k-mesh."]}, "run_times": {"this_property": ["G₀W₀@r²SCAN quasiparticle energies with their ground state, 6 runs (8 atoms): from 12 s (4 k-points, 436 bands, 100 eV screening cutoff) to 1.7 min (4 k-points, 1,679 bands, 260 eV screening cutoff) on 4 vCPUs (Intel Xeon), summing to 4.1 min.", "r²SCAN single point with band energies (8 atoms, 75 k-points, bands at 6 k-points): 10 s on 4 vCPUs (Intel Xeon).", "r²SCAN+SOC single point with band energies (8 atoms, 75 k-points, with a search for the band edges over many further k-points): 18 s on 16 vCPUs (Intel Xeon).", "Together these used 22 vCPU-minutes."]}}